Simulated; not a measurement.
{"formula": "BaU2N4", "space_group": "Fd-3m", "property": "refractive index and optical absorption", "method": {"name": "r²SCAN by independent particles, moved to HSE06's gap, without excitons, local fields, phonons or spin–orbit coupling", "program": "dft", "known_error": "We have no test on magnets, and in our tests on 54 other crystals with direct gaps over 1.2 eV, it missed the refractive index measured below the gap by 3% on average."}, "notes": ["Spin–orbit coupling, which is left out, splits a partly filled f shell, and may change the gap and this spectrum markedly.", "The onsets share the error of HSE06's gap. We have no test on such magnets, and in our tests on four magnetic dioxides of actinides HSE06 missed the measured gap by 0.3 eV on average.", "The remaining notes are on the crystal's structure and ground state.", "A partly filled 5f shell has several states in r²SCAN, and a calculation can end in one that is up to 0.1 eV per atom above the lowest, with another gap and another ranking of the magnetic orders. In our tests against measurement, r²SCAN bound U₂N₃ too strongly, by 0.12 to 0.15 eV per atom, though it had UN's formation energy right.", "The ground state's moments on uranium are the spins alone, without the orbital moments that spin–orbit coupling brings. The real moments on uranium, and their order, may be quite different, or they may vanish.", "r²SCAN puts the filled 5f levels of uranium too high and the empty ones too low, so the real gap may be much wider than r²SCAN's.", "With spin–orbit coupling a gap in r²SCAN is usually too narrow, so it needn't be nearer the real one than the gap without.", "r²SCAN can choose the wrong magnetic order, or give one to a crystal that really has none."], "caution": "Some of these results are doubtful; see the notes after them.", "structure": {"origin_choice": 2, "cell": {"a": 10.074}, "sites": [["Ba", "8a", 0.125, 0.125, 0.125], ["U", "16d", 0.5, 0.5, 0.5], ["N", "32e", 0.2768, 0.2768, 0.2768]], "relaxed_in": "r²SCAN", "starting_structure": "a guess, made by putting other elements into another crystal's structure, and relaxing or resizing it with learned potentials"}, "values": {"refractive_index_at_long_wavelengths": 2.51, "electronic_permittivity": 6.3, "refractive_index_at_589_nm": 2.68, "abbe_number": null, "onset_of_direct_absorption_at_1_per_μm_eV": 2.48, "onset_above_band_gap_eV": 0.16, "onset_of_direct_absorption_at_10_per_μm_eV": 2.61, "direct_absorption_at_589_nm_per_μm": 0, "efficiency_of_an_ideal_solar_cell_0.5_μm_thick_by_direct_absorption_percent": 12.2}, "ground_state": {"method": "r²SCAN", "program": "dft", "energy_above_hull_meV_per_atom": 0, "magnetic_order": "ferromagnetic"}, "notes_on_the_results": {"notes": ["Every transition is moved up by 1.73 eV, which makes the least direct gap 2.32 eV, as in HSE06. That is also its band gap.", "The transition across r²SCAN's least direct gap, at Γ, is forbidden or nearly so: its Kane energy 2|p|²/m is under 0.01 eV. The first transition at that point whose mean Kane energy is 1 eV or more lies 2.19 eV higher.", "Up to 9 eV, the mean ε₂, smoothed by 0.1 eV, has peaks of 1.7 at 2.7 eV, 8.8 at 5.6 eV, 7.3 at 7.5 eV and 6.1 at 8.5 eV.", "The index rises by 0.3708 from 656 to 486 nm, for an Abbe number of 4.5, which doesn't count, since the crystal absorbs at or near those wavelengths.", "Sunlight (AM1.5G) offers 8.6 mA/cm² above the band gap of 2.32 eV, of which a film 500 nm thick on a mirror, with no reflection at its front, absorbs 6.6. With only the radiative loss of a perfect absorber with that gap, a film's efficiency would be 12.2%. That is as uncertain as the absorption near the edge.", "The shift exceeds the gap that it corrects, so the strength of the absorption near the edge is uncertain. Where that absorption is strong, the index is uncertain too, even at long wavelengths. In a magnet one shift for all transitions is crude, and those within an ion's own shell, which colour many such crystals, are missing. With uranium, spin–orbit coupling could lower the edge by anything from almost nothing to about 1.2 eV, and no value from this spectrum is corrected for that. If p, d or f levels of uranium form a band edge, spin–orbit coupling mixes them, which can brighten a weak or forbidden transition, though not one that parity forbids. r²SCAN misplaces the f levels of uranium, so the transitions from or to them are unreliable."]}, "run_times": {"this_property": ["HSE06 single point with band energies, 2 runs (14 atoms, 3×3×3 k-mesh, bands at 3 k-points, spin-polarised): 96 s to 1.7 min each on 16 vCPUs.", "PBEsol+U single point, 4 runs (14 atoms, 2×2×2 k-mesh, spin-polarised): 7 to 50 s each on 4 vCPUs (AMD EPYC), summing to 91 s.", "PBEsol+U search for the lowest filling of the orbitals (14 atoms, 2×2×2 k-mesh, spin-polarised, light settings): 2.8 min on 4 vCPUs (AMD EPYC).", "r²SCAN single point with independent-particle optics, 2 runs (14 atoms, 6×6×6 k-mesh, spin-polarised): 48 s (1 k-point for the optics, 78 empty bands) and 9.2 min (109 empty bands, k·p interpolation between the k-points) on 4 vCPUs (AMD EPYC).", "Together these used 1.8 vCPU-hours."]}}